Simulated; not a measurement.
{"formula": "K2Ca(CO3)2", "space_group": "R-3m", "property": "a first look at the mean thermal expansion and, from orthorhombic up, each axis's", "method": {"name": "quasi-harmonic phonons in a learned potential, starting from the crystal as relaxed in r²SCAN", "program": "the learned potential PET-MAD", "settings": {"potential": "PET-MAD"}, "run_in": "PET-MAD", "by_quantity": ["bulk modulus: PET-MAD, Reuss's bound at 300 K, on a structure that the potential relaxed and DFT didn't", "Grüneisen parameter: PET-MAD, quasi-harmonic to first order, on a structure that the potential relaxed and DFT didn't, at 300 K", "heat capacity: PET-MAD, quasi-harmonic to first order, at constant pressure, on a structure that the potential relaxed and DFT didn't, at 300 K", "linear thermal expansion: PET-MAD, quasi-harmonic to first order, on a structure that the potential relaxed and DFT didn't, at 300 K; a mean over directions"], "in_general": "The potential, not DFT, relaxes the crystal, whose phonons are calculated with it pulled and pushed. Grüneisen's relation gives the expansion, at the volume of 0 K. A potential's phonons can change erratically with strain. Which axis expands most is often wrong. The potential gives the forces and stresses. Our own scripts relax the crystal and take its compliance and force constants by finite differences, phonopy interpolates those, and the scripts sum over the modes.", "caveats": ["This first-order formula was chosen here over the full quasi-harmonic one because it matched measured expansions better, and this crystal may have been among those compared."]}, "caution": "Some of these results are doubtful; see the notes after them.", "values": {"mean_linear_thermal_expansion_at_300_K_by_a_learned_potential_in_10⁻⁶/K": 25.2, "mean_linear_thermal_expansion_from_300_to_1000_K_by_a_learned_potential_in_10⁻⁶/K": null, "mean_Grüneisen_parameter_at_300_K_by_a_learned_potential": 1.66, "thermal_pressure_coefficient_at_300_K_by_a_learned_potential_in_MPa/K": 3.41, "Reuss_bulk_modulus_at_300_K_by_a_learned_potential_in_GPa": "42.3 (and 47.2 at 0 K without vibrations)", "heat_capacity_at_constant_pressure_at_300_K_by_a_learned_potential_in_J/(K·mol_of_atoms)": 17.8, "thermal_expansion_along_a_at_300_K_by_a_learned_potential_in_10⁻⁶/K": 12.6, "thermal_expansion_along_b_at_300_K_by_a_learned_potential_in_10⁻⁶/K": 12.6, "thermal_expansion_along_c_at_300_K_by_a_learned_potential_in_10⁻⁶/K": 50.3}, "structure": {"cell": {"a": 5.381, "c": 17.994}, "sites": [["K", "6c", 0, 0, 0.2088], ["Ca", "3a", 0, 0, 0], ["C", "6c", 0, 0, 0.4125], ["O", "18h", 0.1382, 0.8618, 0.5871]], "relaxed_in": "r²SCAN", "starting_structure": "a measured one from the Crystallography Open Database"}, "notes_on_the_results": {"notes": ["Thermal expansion, quasi-harmonic to first order, in the learned potential PET-MAD, which learned r²SCAN. The potential itself relaxed the crystal, to 13.65 Å³ per atom, and every value here is for that structure, which DFT didn't relax. The phonons are on a dense mesh, with the crystal pulled and pushed a little. The axes are those of its cell in R-3m, with a = 5.40 and c = 17.84 Å. The values along them are very unsure: the length of our pulls alone can part two equivalent directions by 10 × 10⁻⁶/K, as it did when hcp Zr was treated as orthorhombic. It leaves out electrons, spins, defects, melting and other changes of phase, and any anharmonicity beyond the modes' shift with strain.", "At 300 K the mean linear coefficient is 25.2 × 10⁻⁶/K: 12.6 across c and 50.3 along c. The mean coefficient is 17.4 at 100 K, 23.4 at 200 K and 25.9 at 400 K. By 500 K its length along an axis has changed by over 1.7%, beyond which this first-order theory isn't trusted. At face value, and if the crystal stays solid, it gives an average of 26.6 from 300 to 1000 K, which isn't counted as a result. The modes and the stiffness are kept as at 0 K, so a real crystal's coefficient usually rises further when hot.", "At 300 K the coefficient is the mean Grüneisen parameter, 1.66, times the heat capacity, 2.06 J/(K cm³), over three times the bulk modulus, 45.2 GPa by Reuss's bound, all at the volume that zero-point motion gives at 0 K. The first two multiply to the thermal pressure coefficient, by which the pressure rises at fixed volume: 3.41 MPa/K.", "The lowest third of the modes, at 118 cm⁻¹ on average and with 45% of their kinetic energy on O, have a Grüneisen parameter of 2.13, and add 15.3 × 10⁻⁶/K to the mean coefficient. For the middle third (265 cm⁻¹, 61% on O) those are 1.51 and 9.6, and for the highest (1047 cm⁻¹, 57% on O) 0.13 and 0.2.", "If the cell were held, the thermal pressure would grow by 3.59 across c and 3.34 along c, in MPa/K. The compliances that turn that into strain, at the volume of 0 K, are S₁₁ + S₁₂ = 7.87, S₁₃ = −4.71 and S₃₃ = 25.2 per TPa.", "Zero-point motion changes the static crystal's volume by +1.18%, and warming to 300 K by a further +1.62%. That takes the bulk modulus from the static crystal's 47.2 GPa to 42.3. The heat capacity at 300 K is 17.1 J/(K·mol of atoms) at constant volume, and 17.8 at constant pressure."], "on_the_method": {"caveats": ["The phonons are on a dense mesh, with the crystal pulled and pushed a little. The axes are those of its cell in R-3m, with a = 5.40 and c = 17.84 Å. The values along them are very unsure: the length of our pulls alone can part two equivalent directions by 10 × 10⁻⁶/K, as it did when hcp Zr was treated as orthorhombic. It leaves out electrons, spins, defects, melting and other changes of phase, and any anharmonicity beyond the modes' shift with strain."]}}, "run_times": {"this_calculation": ["The learned potential PET-MAD, relaxation (11 atoms): 19 s on 4 vCPUs (AMD EPYC).", "The learned potential PET-MAD, relaxation, and quasi-harmonic phonons in supercells (11-atom unit cell): 2.0 min on 4 vCPUs (AMD EPYC).", "Together these used 9.5 vCPU-minutes."]}}